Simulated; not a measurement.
{"formula": "Mg3Nb2O8", "space_group": "Cmce", "property": "point defect", "of": {"defect": "Sm on Mg's site", "site": ["Mg", "8e", 0.25, 0.1305, 0.25]}, "method": {"name": "r²SCAN supercell at one k-point, searched from several starting structures in PBEsol, corrected for its size, and set against HSE06's band edges, with the 4f electrons of Sm held in the core, as many as Sm³⁺ has", "program": "VASP 6.6.1, with our DFT code for the band edges and the permittivity, and pydefect 0.10.1 for the correction", "known_error": "This sort of defect wasn't checked systematically, but donors' levels deeper than 0.1 eV were 0.4 eV from measured ones on average, and anion vacancies' 0.6 eV; any level at which the 4f shell of Sm gains or loses an electron is missing, and so is any charge that needs one; formation energies were 0.5 eV off for Schottky and Frenkel pairs, nearly all in halides, and a like calculation of neutral oxygen vacancies was 0.8 eV off."}, "notes": ["Each charge's spin was chosen at a k-point that splits degenerate levels, and in PBEsol unless another came close there, so a higher one may be the true one. Only the nearest neighbours are listed, so longer bonds may be left out. In such a compound of Nb, HSE06's gap may be too wide as well as too narrow, and the levels' depths err with it. The edges' error also passes into the formation energies of charged states, and of those with a shallow or localised carrier.", "The remaining notes are on the crystal's structure and ground state.", "In a wide-gap oxide of Ti, V, Nb, Ta, Mo or W, the gap in r²SCAN is typically 0 to 15% below the measured edge of absorption, by our tests."], "caution": "Some of these results are doubtful; see the notes after them.", "values": {"host_band_gap_eV": 6.11, "stable_charges": [1, 0], "further_charges_may_be_stable": true, "transition_levels": [{"charges": "+1/0", "above_valence_band_eV": 4.82, "below_conduction_band_eV": 1.3}], "formation_energy_with_fermi_level_at_valence_band_top_eV": {"+1": -1.77, "0": 3.04}, "formation_energy_with_fermi_level_in_mid_gap_eV": 1.28, "growth_for_these_energies": {"favours_the_defect": "most", "chemical_potentials_from_elements_at_0_K_eV": {"Sm": -4.41, "Mg": -2.19}, "in_equilibrium_with": ["the phases into which the crystal would decompose, in its place", "solid Mg₄Nb₂O₉ from the Materials Project", "solid MgNb₂O₆ from the Materials Project", "solid MgNb₂O₄ from our own calculations", "solid SmNbO₄ from the Materials Project"]}, "unpaired_electrons_outside_4f_shells": {"+1": 0, "0": 1}, "capture_of_a_carrier": {"charge_before": 0, "captures": "hole", "zero_phonon_line_eV": 4.81, "relaxation_energy_eV": 1.14, "mean_phonon_energy_meV": 62, "huang_rhys_factor": 18.5, "classical_barrier_to_nonradiative_capture_eV": 2.97, "emission_peak_if_radiative_eV": 3.68, "emission_width_at_300_K_eV": 0.68}}, "structure": {"cell": {"a": 6.124, "b": 11.861, "c": 8.574}, "sites": [["Mg", "4a", 0, 0, 0], ["Mg", "8e", 0.25, 0.1305, 0.25], ["Nb", "8f", 0, 0.1246, 0.6176], ["O", "8f", 0, 0.0012, 0.2423], ["O", "8f", 0, 0.2434, 0.2322], ["O", "16g", 0.2418, 0.1162, 0.4917]], "relaxed_in": "r²SCAN", "starting_structure": "a guess, made by putting other elements into another crystal's structure, and relaxing or resizing it with learned potentials"}, "ground_state": {"method": "r²SCAN", "program": "our DFT code", "energy_above_hull_meV_per_atom": 46, "magnetic_order": "none"}, "notes_on_the_results": {"notes": ["Charges from +1 to −3 were calculated, in a supercell of 78 atoms whose images lie 10.5 Å apart. There, at one mean-value k-point, away from Γ, VASP relaxed 23 defect structures with PBEsol, and then, with r²SCAN, the best at each charge that the defect held. A relaxation stops, often at its first step in the second functional, once it is predicted to gain under 4 meV more in the first or 8 meV in the second, and that gain is counted. One that runs out of steps may have up to 50 meV left. The size correction (after Kumagai and Oba) uses a static permittivity of 8.1 to 9.1 by axis. Of two sites it is on the one that is lowest at a charge of +1, by 0.05 eV in PBEsol. Its other charges were started only there, and on another site its levels may differ.", "Aligned by the mean electrostatic potential, HSE06's valence-band top lies 0.75 eV below r²SCAN's, and its conduction-band bottom 0.39 eV above r²SCAN's, whose gap is 4.97 eV with the supercell's settings. Unless it is said below, a deep level stays put while those edges move, so its depth changes by that edge's shift.", "At a charge of +1, it has 6 O at 2.23 to 2.37 Å, where Mg had 6 O at 2.04 to 2.17 Å. At a charge of 0, with one unpaired electron and 74% of the atoms' spin on two Nb and one Sm, it has 6 O at 2.24 to 2.47 Å, where Mg had 6 O at 2.04 to 2.17 Å, and lies 0.4 Å off the site. At a charge of −1, with two unpaired electrons and 67% of the atoms' spin on two Nb, it has 6 O at 2.25 to 2.51 Å, where Mg had 6 O at 2.04 to 2.17 Å, and lies 0.5 Å off the site. At a charge of −2, with one unpaired electron and 81% of the atoms' spin on two Nb, it has 6 O at 2.29 to 2.57 Å, where Mg had 6 O at 2.04 to 2.17 Å, and lies 0.5 Å off the site. At a charge of −3, with two unpaired electrons and 68% of the atoms' spin on two Nb, it has 6 O at 2.26 to 2.56 Å, where Mg had 6 O at 2.04 to 2.17 Å, and lies 0.6 Å off the site, and 2 O atoms have moved 0.6 to 0.7 Å away from the defect's site.", "These energies put the crystal 46 meV per atom above its competing phases of other formulas, so it is taken as level with them, which narrows the chemical potentials' range or fixes them.", "At a charge of 0 the defect can capture a hole from the valence-band top, which frees 4.81 eV. The atoms then move, by 3.3 amu^½ Å in mass-weighted distance, and give 1.14 eV to phonons, so the emission peaks at 3.68 eV. Of that relaxation, 0.30 eV is the correction for the cell's size, mostly for the ions' polarisation beyond it. The motion and its forces are only those within the cell. By the forces that set off that motion, the phonons' mean energy is 62 meV, and so the Huang–Rhys factor is 18. That makes the band 0.62 eV wide at half its height in the cold, and 0.68 eV at 300 K. The two states' parabolas cross 3.0 eV up, which is the classical barrier to capture without light. Any error in HSE06's gap passes into these energies. Stiff modes rule the phonons' mean energy, so the Huang–Rhys factor is a lower bound. This isn't the light of a transition within Sm's own d or f shells, which wasn't calculated. The hole is taken from its band's edge, though by this method it first traps itself in this crystal, by 0.57 eV, which would lower the zero-phonon line by as much. In our tests in GaN, this method's emission peaks were 0.15 to 0.9 eV too low.", "The spin isn't settled, since with no unpaired electrons the charge of −1 lies only about 0.11 eV higher than with two; and with three unpaired electrons the charge of −2 lies only about 0.06 eV higher than with one. The 4f electrons of Sm are held in the core, so any band edge, level or trapping that they would bring is left out.", "At a charge of −3 the last electron lies on the host, is repelled by the defect, and is bound by less than the conduction-band bottom moves from r²SCAN to HSE06, so that charge isn't counted. At a charge of −1, but for the move of the conduction-band bottom to HSE06's, electrons are bound hardly more deeply than in the perfect crystal, if at all, and may lie on the host. So that charge isn't counted. Whether a charge more negative than 0 is stable isn't known, since that turns on an energy that this method can't give.", "These numbers aren't settled, and are only for information. With the Fermi level at the valence-band top, the formation energy came out at 8.14 eV at a charge of −1, 13.78 eV at −2 and 19.76 eV at −3. Counted from the valence-band top, the runs put the level (0/−1) at 5.10 eV, the level (−1/−2) at 5.64 eV and the level (−2/−3) at 5.98 eV.", "O₂ is taken as no richer than at 1000 K and 1 bar, and all else is at 0 K. With the Fermi level less than 1.77 eV above the valence-band top its energy is below zero, so it would form until it had pushed the Fermi level back."]}, "run_times": {"this_property": ["Our DFT code, r²SCAN single point (26 atoms, 45 k-points): 11 s on 4 vCPUs (Intel Xeon).", "Our DFT code, HSE06 single point with band energies (26 atoms, 3×3×3 k-mesh, bands at 4 k-points): 2.0 min on 16 vCPUs (Intel Xeon).", "Our DFT code, r²SCAN single point with band energies (26 atoms, 90 k-points, bands at 4 k-points): 23 s on 4 vCPUs (Intel Xeon).", "Our DFT code, r²SCAN DFPT Γ-point phonons, permittivity and Born charges with their ground state (26 atoms, 45 k-points, further k-points of its own for the field's response): 55 s on 16 vCPUs (AMD EPYC).", "pydefect, finite-size charge corrections, 29 runs: 2 to 3 s each on 4 vCPUs (Intel Xeon), summing to 60 s.", "Its runs, timed or not, include those on the perfect crystal, and any on an element, but not those behind its hull of competing phases."]}}